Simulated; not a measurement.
{"formula": "AuAlTe", "space_group": "C2/m", "property": "Mössbauer parameters", "of": {"nucleus": "197Au"}, "method": {"name": "r²SCAN+rVV10", "program": "dft", "known_error": "Those of linear gold(I) were 11 to 38% too small, and those of square-planar gold(III) up to 1.9 mm/s off, most of all where the measured one is near zero."}, "notes": ["Spin–orbit coupling is left out, which can move the gradients at and beside Au and Te. In our tests it moved some heavy elements' by next to nothing, and Bi's in Bi₂Se₃ by over half.", "The line was fitted to shifts from −1.47 to +2.45 mm/s, so one outside that range may be further off."], "structure": {"cell": {"a": 11.19, "b": 4.342, "c": 6.72, "beta": 116.63}, "sites": [["Au", "4i", 0.071, 0, 0.3308], ["Al", "4i", 0.3225, 0, 0.4783], ["Te", "4i", 0.3934, 0, 0.15]], "relaxed_in": "r²SCAN+rVV10", "starting_structure": "a calculated one from the Alexandria database"}, "values": {"sites": {"Au": {"isomer_shift_mm_per_s": null, "quadrupole_splitting_mm_per_s": 4.49, "Vzz_1e21_V_per_m2": 42.3, "asymmetry": 0.1, "Vzz_axis": "at 76° to its shortest bond (to Al)"}}}, "ground_state": {"method": "r²SCAN+rVV10", "program": "dft", "energy_above_hull_meV_per_atom": 59, "magnetic_order": "none"}, "notes_on_the_results": {"notes": ["The parameters are for atoms at rest. Velocities are for the γ ray of 77.3 keV. The splitting has the sign of eQVzz, for the ground level's tabulated quadrupole moment Q of +547 mb (Stone, IAEA, INDC(NDS)-0833, 2021).", "At Au the isomer shift comes out as +4.59 mm/s.", "By Löwdin's projections in the DFT code, Au's d orbitals hold 9.62 electrons, and dxy + dx²−y² − (dxz + dyz)/2 − dz² is −0.17, with z along the axis of Vzz. These counts move charge from anions to cations, so they compare only between sites with like neighbours, and to about 0.03 electron. A positive imbalance makes Vzz more positive, but uneven p orbitals, which aren't counted, often outweigh it.", "The isomer shift is against a source in Pt, from the density at the nucleus by a straight line that is fitted to the measured shifts of 12 sites. It misses those by nearly a fifth of their range, so the shift isn't given as a value."]}, "run_times": {"this_property": ["r²SCAN+rVV10 single point with electric field gradients (6 atoms, 2,800 k-points): 1.8 min on 4 vCPUs (Intel Xeon).", "r²SCAN+rVV10 single point with electric field gradients on a coarser k-mesh as a check (6 atoms, 1,350 k-points): 40 s on 4 vCPUs (Intel Xeon).", "r²SCAN+rVV10 single point (6 atoms, 576 k-points): 11 s on 16 vCPUs (AMD EPYC).", "Together these used 13 vCPU-minutes."]}}